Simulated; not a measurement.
{"material": "Al₀.₇₅Ga₀.₂₅N/AlN on Al₀.₇₅Ga₀.₂₅N(0001)", "family": "junctions of wurtzite nitrides and oxides", "design": {"substrate": "Al0.75Ga0.25N", "face": "0001", "first": "Al0.75Ga0.25N", "second": "AlN"}, "junction": "Al₀.₇₅Ga₀.₂₅N/AlN on Al₀.₇₅Ga₀.₂₅N(0001)", "substrate": "Al0.75Ga0.25N", "face": "0001", "method": "VASP. Each layer is strained to the substrate's lattice and relaxed in r²SCAN+rVV10. Its band edges are HSE06's, plus the shift that spin–orbit coupling gives the valence edge in r²SCAN. A superlattice of the two, relaxed in r²SCAN, lines them up. An alloy's conduction edge is the centre of its lowest unfolded valley.", "check_against_measurements": {"summary": "Against ten measured wurtzite junctions, all with GaN or ZnO as one side, changes in the barrier for holes were worse than predicting none. That comes from ScAlN on GaN, which missed a second-hand value (Jin et al., 2020, as quoted by Lonergan et al., 2026) by 0.79 eV. Our DFT code gives the same barrier within 0.01, and the cause is unchecked. Scandium was left out of these rules after that was seen. The other nine missed by 0.07 on average, where their measured barriers average only 0.11 and none is over 0.25, so they miss the bar too. Of four barriers for electrons, two came out at about half the measured value, and one at over twice it. Larger barriers are unchecked, and the gaps weren't scored.", "properties": {"barrier for electrons": {"bar": "missed, with only four measured junctions against the six needed, which were 0.18 eV off on barriers that average 0.33", "least_change_taken_as_resolved": "0.35 eV"}, "barrier for holes": {"bar": "missed, with an error in a change of 0.25 eV, or 0.09 without one junction with scandium, where predicting no change has 0.17 and the bar is half of that", "least_change_taken_as_resolved": "0.35 eV"}}, "failed": {"barrier for holes, counting one junction with scandium, which was then left out of the family": "an error in a change of 0.25 eV, against a bar of 0.09 and 0.17 for predicting no change"}}, "limits": "The atoms are at rest and the interfaces abrupt. Each layer is taken as coherent and uniform, whether or not it could be grown so. This method's gaps are mostly too small, by up to about 0.3 eV in cubic III–V compounds, 0.5 in cubic II–VI ones and 0.9 in ZnO, so it can close a narrow gap that is really open. On this polar face the layers' polarisation gives them fields. The barriers are the steps at the interfaces, without those. An alloy's small cell can split its top valence bands without any strain, which lifts its valence edge. The small cell also mixes the valleys, so the conduction edge can lie 0.3 eV above the cell's lowest level, and is then uncertain by about 0.1. The line-up is the mean over two cuts of the alloy's cell, of which the first is shown.", "definition": "A barrier is the step in energy that a carrier meets in passing from the first layer into the second, as the mean of the superlattice's two interfaces. For electrons it is the second layer's conduction edge less the first's, and for holes the first layer's valence edge less the second's.", "barriers_eV": {"HSE06": {"electrons": 0.458, "holes": 0.117}, "HSE06 with spin–orbit coupling": {"electrons": 0.458, "holes": 0.118}}, "alignment_as_calculated": "of type I, with both carriers in the first layer, though its smaller barrier is near enough to zero for the method's error to change the type", "fields_along_0001_in_the_superlattices_layers_MV_per_cm": [-2.0, 1.9], "first_layer": {"material": "Al0.75Ga0.25N", "cell": "one special quasirandom structure of 32 atoms", "unstrained_a_by_Vegards_law_A": 3.122, "mean_strain_in_plane_percent": 0.0, "strain_along_growth_axis_percent": 0.14, "mean_tensile_stress_in_plane_GPa": 0.3, "mean_bond_lengths_A": {"Al–N": 1.891, "Ga–N": 1.942}, "band_gap_eV": {"HSE06": 4.921, "HSE06 with spin–orbit coupling": 4.92}, "HSE06_valleys_above_conduction_edge_eV": {"Γ": [0.0], "U": [1.11, 1.12, 1.11], "K": [1.4], "M": [1.92, 1.94, 1.92]}, "r2SCAN_splitting_of_top_two_valence_bands_by_strain_and_the_cells_low_symmetry_eV": 0.087, "structure_before_relaxing": {"cell_A": [[6.244, 0.0, 0.0], [-3.122, 5.407, 0.0], [0.0, 0.0, 10.046]], "symbols": ["Al", "N", "Al", "N", "Al", "N", "Ga", "N", "Al", "N", "Ga", "N", "Al", "N", "Al", "N", "Al", "N", "Al", "N", "Al", "N", "Ga", "N", "Al", "N", "Al", "N", "Ga", "N", "Al", "N"], "positions_A": [[0.0, 1.802, 1.256], [0.0, 1.802, 3.139], [1.561, 0.901, 3.767], [1.561, 0.901, 0.628], [0.0, 1.802, 6.279], [0.0, 1.802, 8.162], [1.561, 0.901, 8.79], [1.561, 0.901, 5.651], [-1.561, 4.506, 1.256], [-1.561, 4.506, 3.139], [0.0, 3.605, 3.767], [0.0, 3.605, 0.628], [-1.561, 4.506, 6.279], [-1.561, 4.506, 8.162], [0.0, 3.605, 8.79], [0.0, 3.605, 5.651], [3.122, 1.802, 1.256], [3.122, 1.802, 3.139], [4.683, 0.901, 3.767], [4.683, 0.901, 0.628], [3.122, 1.802, 6.279], [3.122, 1.802, 8.162], [4.683, 0.901, 8.79], [4.683, 0.901, 5.651], [1.561, 4.506, 1.256], [1.561, 4.506, 3.139], [3.122, 3.605, 3.767], [3.122, 3.605, 0.628], [1.561, 4.506, 6.279], [1.561, 4.506, 8.162], [3.122, 3.605, 8.79], [3.122, 3.605, 5.651]]}, "structure_after_relaxing": {"cell_A": [[6.244, 0.0, 0.0], [-3.122, 5.407, 0.0], [0.0, 0.0, 10.06]], "symbols": ["Al", "N", "Al", "N", "Al", "N", "Ga", "N", "Al", "N", "Ga", "N", "Al", "N", "Al", "N", "Al", "N", "Al", "N", "Al", "N", "Ga", "N", "Al", "N", "Al", "N", "Ga", "N", "Al", "N"], "positions_A": [[0.001, 1.805, 1.256], [0.003, 1.763, 3.144], [1.561, 0.899, 3.757], [1.564, 0.904, 0.691], [0.001, 1.797, 6.262], [-0.001, 1.84, 8.153], [1.563, 0.904, 8.794], [1.561, 0.897, 5.667], [-1.564, 4.503, 1.244], [-1.596, 4.526, 3.134], [-0.003, 3.606, 3.754], [-0.003, 3.602, 0.647], [-1.566, 4.507, 6.274], [-1.564, 4.468, 8.176], [-0.007, 3.603, 8.799], [-0.033, 3.588, 5.699], [3.12, 1.808, 1.267], [3.119, 1.803, 3.166], [4.683, 0.901, 3.746], [4.68, 0.906, 0.702], [3.122, 1.804, 6.247], [3.122, 1.844, 8.141], [4.68, 0.912, 8.808], [4.684, 0.936, 5.644], [1.563, 4.5, 1.24], [1.595, 4.522, 3.138], [3.124, 3.605, 3.749], [3.125, 3.599, 0.643], [1.569, 4.506, 6.28], [1.563, 4.47, 8.235], [3.128, 3.601, 8.802], [3.158, 3.589, 5.64]]}}, "second_layer": {"material": "AlN", "cell": "four atoms", "unstrained_a_by_Vegards_law_A": 3.102, "mean_strain_in_plane_percent": 0.64, "strain_along_growth_axis_percent": -0.37, "mean_tensile_stress_in_plane_GPa": 3.1, "mean_bond_lengths_A": {"Al–N": 1.894}, "band_gap_eV": {"HSE06": 5.496, "HSE06 with spin–orbit coupling": 5.496}, "HSE06_valleys_above_conduction_edge_eV": {"Γ": [-0.0], "U": [0.76, 0.76, 0.76], "K": [0.85], "M": [1.56, 1.56, 1.56]}, "r2SCAN_splitting_of_top_two_valence_bands_eV": 0.306, "structure_before_relaxing": {"cell_A": [[3.122, 0.0, 0.0], [-1.561, 2.704, 0.0], [0.0, 0.0, 4.951]], "symbols": ["Al", "N", "Al", "N"], "positions_A": [[0.0, 1.802, 1.238], [0.0, 1.802, 3.094], [1.561, 0.901, 3.713], [1.561, 0.901, 0.619]]}, "structure_after_relaxing": {"cell_A": [[3.122, 0.0, 0.0], [-1.561, 2.704, 0.0], [0.0, 0.0, 4.952]], "symbols": ["Al", "N", "Al", "N"], "positions_A": [[0.0, 1.802, 1.217], [-0.0, 1.802, 3.116], [1.561, 0.901, 3.693], [1.561, 0.901, 0.64]]}}, "superlattice_before_relaxing": {"cell_A": [[6.244, 0.0, 0.0], [-3.122, 5.407, 0.0], [0.0, 0.0, 29.945]], "symbols": ["Al", "N", "Al", "N", "Al", "N", "Ga", "N", "Al", "N", "Ga", "N", "Al", "N", "Al", "N", "Al", "N", "Al", "N", "Al", "N", "Ga", "N", "Al", "N", "Al", "N", "Ga", "N", "Al", "N", "Al", "N", "Al", "N", "Al", "N", "Ga", "N", "Al", "N", "Al", "N", "Al", "N", "Al", "N", "Al", "N", "Al", "N", "Al", "N", "Al", "N", "Al", "N", "Al", "N", "Al", "N", "Al", "N", "Al", "N", "Al", "N", "Al", "N", "Al", "N", "Al", "N", "Al", "N", "Al", "N", "Al", "N", "Al", "N", "Al", "N", "Al", "N", "Al", "N", "Al", "N", "Al", "N", "Al", "N", "Al", "N"], "positions_A": [[0.001, 1.805, 1.256], [0.003, 1.763, 3.144], [1.561, 0.899, 3.757], [1.564, 0.904, 0.691], [0.001, 1.797, 6.262], [-0.001, 1.84, 8.153], [1.563, 0.904, 8.794], [1.561, 0.897, 5.667], [-1.564, 4.503, 1.244], [-1.596, 4.526, 3.134], [-0.003, 3.606, 3.754], [-0.003, 3.602, 0.647], [-1.566, 4.507, 6.274], [-1.564, 4.468, 8.176], [-0.007, 3.603, 8.799], [-0.033, 3.588, 5.699], [3.12, 1.808, 1.267], [3.119, 1.803, 3.166], [4.683, 0.901, 3.746], [4.68, 0.906, 0.702], [3.122, 1.804, 6.247], [3.122, 1.844, 8.141], [4.68, 0.912, 8.808], [4.684, 0.936, 5.644], [1.563, 4.5, 1.24], [1.595, 4.522, 3.138], [3.124, 3.605, 3.749], [3.125, 3.599, 0.643], [1.569, 4.506, 6.28], [1.563, 4.47, 8.235], [3.128, 3.601, 8.802], [3.158, 3.589, 5.64], [0.001, 1.805, 11.316], [0.003, 1.763, 13.204], [1.561, 0.899, 13.817], [1.564, 0.904, 10.751], [-1.564, 4.503, 11.304], [-1.596, 4.526, 13.194], [-0.003, 3.606, 13.814], [-0.003, 3.602, 10.707], [3.12, 1.808, 11.327], [3.119, 1.803, 13.226], [4.683, 0.901, 13.806], [4.68, 0.906, 10.762], [1.563, 4.5, 11.3], [1.595, 4.522, 13.198], [3.124, 3.605, 13.809], [3.125, 3.599, 10.703], [0.0, 1.802, 16.307], [0.0, 1.802, 18.206], [1.561, 0.901, 18.783], [1.561, 0.901, 15.73], [0.0, 1.802, 21.259], [0.0, 1.802, 23.158], [1.561, 0.901, 23.735], [1.561, 0.901, 20.682], [0.0, 1.802, 26.21], [0.0, 1.802, 28.109], [1.561, 0.901, 28.686], [1.561, 0.901, 25.633], [-1.561, 4.506, 16.307], [-1.561, 4.506, 18.206], [-0.0, 3.605, 18.783], [-0.0, 3.605, 15.73], [-1.561, 4.506, 21.259], [-1.561, 4.506, 23.158], [-0.0, 3.605, 23.735], [-0.0, 3.605, 20.682], [-1.561, 4.506, 26.21], [-1.561, 4.506, 28.109], [-0.0, 3.605, 28.686], [-0.0, 3.605, 25.633], [3.122, 1.802, 16.307], [3.122, 1.802, 18.206], [4.683, 0.901, 18.783], [4.683, 0.901, 15.73], [3.122, 1.802, 21.259], [3.122, 1.802, 23.158], [4.683, 0.901, 23.735], [4.683, 0.901, 20.682], [3.122, 1.802, 26.21], [3.122, 1.802, 28.109], [4.683, 0.901, 28.686], [4.683, 0.901, 25.633], [1.561, 4.506, 16.307], [1.561, 4.506, 18.206], [3.122, 3.605, 18.783], [3.122, 3.605, 15.73], [1.561, 4.506, 21.259], [1.561, 4.506, 23.158], [3.122, 3.605, 23.735], [3.122, 3.605, 20.682], [1.561, 4.506, 26.21], [1.561, 4.506, 28.109], [3.122, 3.605, 28.686], [3.122, 3.605, 25.633]]}, "superlattice_after_relaxing": {"cell_A": [[6.244, 0.0, 0.0], [-3.122, 5.407, 0.0], [0.0, 0.0, 29.945]], "symbols": ["Al", "N", "Al", "N", "Al", "N", "Ga", "N", "Al", "N", "Ga", "N", "Al", "N", "Al", "N", "Al", "N", "Al", "N", "Al", "N", "Ga", "N", "Al", "N", "Al", "N", "Ga", "N", "Al", "N", "Al", "N", "Al", "N", "Al", "N", "Ga", "N", "Al", "N", "Al", "N", "Al", "N", "Al", "N", "Al", "N", "Al", "N", "Al", "N", "Al", "N", "Al", "N", "Al", "N", "Al", "N", "Al", "N", "Al", "N", "Al", "N", "Al", "N", "Al", "N", "Al", "N", "Al", "N", "Al", "N", "Al", "N", "Al", "N", "Al", "N", "Al", "N", "Al", "N", "Al", "N", "Al", "N", "Al", "N", "Al", "N"], "positions_A": [[0.001, 1.798, 1.236], [0.002, 1.76, 3.132], [1.561, 0.9, 3.745], [1.563, 0.902, 0.651], [0.002, 1.799, 6.253], [0.001, 1.842, 8.15], [1.564, 0.905, 8.791], [1.561, 0.899, 5.659], [-1.564, 4.509, 1.235], [-1.596, 4.529, 3.127], [-0.003, 3.605, 3.741], [0.0, 3.604, 0.662], [-1.567, 4.508, 6.263], [-1.563, 4.47, 8.171], [-0.006, 3.605, 8.792], [-0.033, 3.588, 5.692], [3.121, 1.801, 1.244], [3.12, 1.801, 3.151], [4.683, 0.904, 3.736], [4.681, 0.902, 0.655], [3.122, 1.806, 6.238], [3.122, 1.846, 8.137], [4.68, 0.913, 8.8], [4.685, 0.939, 5.639], [1.564, 4.507, 1.239], [1.595, 4.526, 3.136], [3.125, 3.604, 3.733], [3.121, 3.602, 0.654], [1.569, 4.507, 6.268], [1.563, 4.471, 8.231], [3.128, 3.603, 8.794], [3.159, 3.589, 5.631], [0.001, 1.807, 11.314], [0.001, 1.766, 13.206], [1.562, 0.901, 13.808], [1.564, 0.905, 10.755], [-1.564, 4.503, 11.301], [-1.596, 4.524, 13.199], [0.001, 3.607, 13.816], [-0.003, 3.604, 10.705], [3.122, 1.811, 11.323], [3.121, 1.806, 13.228], [4.683, 0.9, 13.805], [4.68, 0.908, 10.761], [1.564, 4.502, 11.294], [1.597, 4.524, 13.194], [3.122, 3.606, 13.812], [3.126, 3.601, 10.7], [-0.0, 1.794, 16.309], [-0.0, 1.798, 18.205], [1.561, 0.901, 18.789], [1.56, 0.899, 15.711], [-0.0, 1.802, 21.265], [-0.0, 1.802, 23.163], [1.56, 0.9, 23.746], [1.561, 0.901, 20.685], [-0.001, 1.802, 26.226], [-0.001, 1.802, 28.123], [1.562, 0.901, 28.702], [1.56, 0.9, 25.643], [-1.567, 4.51, 16.311], [-1.564, 4.507, 18.207], [-0.0, 3.604, 18.782], [-0.0, 3.605, 15.772], [-1.561, 4.505, 21.266], [-1.561, 4.505, 23.163], [-0.0, 3.604, 23.747], [-0.0, 3.604, 20.681], [-1.561, 4.505, 26.227], [-1.561, 4.505, 28.123], [-0.0, 3.604, 28.709], [-0.0, 3.604, 25.644], [3.122, 1.801, 16.297], [3.122, 1.802, 18.199], [4.682, 0.901, 18.789], [4.683, 0.899, 15.71], [3.122, 1.801, 21.268], [3.122, 1.801, 23.164], [4.683, 0.9, 23.745], [4.682, 0.901, 20.685], [3.122, 1.801, 26.224], [3.122, 1.801, 28.119], [4.682, 0.901, 28.704], [4.683, 0.9, 25.643], [1.567, 4.51, 16.311], [1.564, 4.507, 18.207], [3.122, 3.603, 18.789], [3.122, 3.606, 15.713], [1.56, 4.505, 21.266], [1.56, 4.505, 23.163], [3.122, 3.604, 23.746], [3.122, 3.603, 20.685], [1.561, 4.505, 26.227], [1.56, 4.505, 28.124], [3.122, 3.603, 28.704], [3.122, 3.604, 25.643]]}, "run_times": ["r²SCAN+rVV10 relaxation of a strained layer in VASP, 2 runs (4 to 32 atoms): 82 to 796 s each on 16 vCPUs (AMD EPYC).", "r²SCAN and HSE06 levels of a strained layer in VASP, 2 runs (4 to 32 atoms): 66 to 1,219 s each on 16 vCPUs (AMD EPYC, Intel Xeon).", "r²SCAN levels of a strained layer, without and with spin–orbit coupling, in VASP, 2 runs (4 to 32 atoms): 46 to 650 s each on 16 vCPUs (AMD EPYC).", "r²SCAN relaxation of the superlattice in VASP, 2 runs (96 atoms): 710 to 1,157 s each on 60 vCPUs (AMD EPYC)."]}